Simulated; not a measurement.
{"formula": "Nd(OH)3", "space_group": "P6_3/m", "property": "dielectric response", "method": {"name": "r²SCAN perturbation theory, at 0 K", "program": "our DFT code", "known_error": "In our tests against measurements, in r²SCAN, electronic permittivities of main-group and closed-shell compounds were typically 4% too high (65 crystals); in oxides with 4f in the core, three electronic ones were within 7%, but no tested crystal was molecular or hydrogen-bonded."}, "notes": ["Harmonic stretches of bonds to H lie several per cent above the real ones.", "The indices and the reflectance, at normal incidence, hold well below the gap and above the vibrations, and the polarisability is by Clausius and Mossotti's relation. A single permittivity is a mean over directions, and the single index and the reflectance follow from the mean electronic permittivity. The principal indices are listed lowest first, and the birefringence is their spread.", "Tensors have x along a and y in the plane of a and b, and a Born tensor is that of the atom at its site's listed position, with a row for each direction of the field.", "The listed frequencies are harmonic, at Γ and transverse, with each degenerate set given once. Stability away from Γ wasn't calculated.", "The remaining notes are on the crystal's structure and ground state.", "Nd is calculated as trivalent, with its 4f electrons held in the core, so their moment and levels are left out. Its PAW file is pslibrary's, regenerated with an added f projector that was set by agreement with VASP.", "The gap in r²SCAN is usually too narrow, but the 4f levels that are left out, above all Pr's and Tb's, can really lie inside a wide gap, and make the real one narrower still."], "caution": "Some of these results are doubtful; see the notes after them.", "structure": {"cell": {"a": 6.446, "c": 3.727}, "sites": [["Nd", "2c", "1/3", "2/3", 0.25], ["O", "6h", 0.3926, 0.082, 0.25], ["H", "6h", 0.2752, 0.1326, 0.25]], "relaxed_in": "r²SCAN", "starting_structure": "a calculated one from the Materials Project"}, "values": {"static_permittivity": null, "electronic_permittivity": 3.16, "ionic_permittivity": null, "refractive_index": 1.78, "principal_refractive_indices": [1.757, 1.757, 1.816], "birefringence": 0.059, "reflectance_below_the_gap": 0.078, "electronic_polarisability_Å3_per_formula_unit": 6.69, "static_permittivity_tensor": null, "electronic_permittivity_tensor": [[3.09, 0, 0], [0, 3.09, 0], [0, 0, 3.3]], "born_charges_e": [{"site": "Nd", "mean": 3.69, "tensor": [[3.55, -0.02, 0], [0.02, 3.55, 0], [0, 0, 3.97]]}, {"site": "O", "mean": -1.58, "tensor": [[-1.07, -0.06, 0], [-0.04, -1.88, 0], [0, 0, -1.78]]}, {"site": "H", "mean": 0.35, "tensor": [[0.19, -0.01, 0], [-0.05, 0.39, 0], [0, 0, 0.45]]}], "infrared_active_frequencies_cm-1": [146, 283, 290, 327, 665, 3800], "permittivity_that_each_adds": null, "other_optical_frequencies_cm-1": [119, 142, 196, 224, 265, 267, 309, 313, 367, 374, 441, 449, 594, 649, 685, 692, 733, 3793, 3800, 3800], "highest_polar_longitudinal_frequency_cm-1": 3805}, "ground_state": {"method": "r²SCAN", "program": "our DFT code", "energy_above_hull_meV_per_atom": 0, "magnetic_order_without_4f_moments": "none"}, "notes_on_the_results": {"notes": ["The static permittivity is too unsure to count as a result. It rests on a polar vibration so soft, at 146 cm⁻¹, that a small error in the forces would change it by more than a fifth. As calculated, the static permittivity would be 7.23 in the plane of a and b and 48.4 along c, with a mean of 20.9. The polar vibrations' mean frequency, weighted by what each adds and taken over inverse squares, is only roughly 156 cm⁻¹.", "The lowest optical vibration's kinetic energy is 95% Nd, and the highest one's 94% H.", "The structure's symmetry forbids piezoelectricity.", "The remaining notes are on the crystal's structure and ground state.", "Learned potentials relaxed some other structures of this formula and put them higher, and DFT didn't calculate them, so one may still be lower."]}, "run_times": {"this_property": ["Our DFT code, r²SCAN DFPT Γ-point phonons, permittivity and Born charges with their ground state (14 atoms, 96 k-points, 96-point k-mesh for the field's response in a reduced basis, 360-point k-mesh for the sum of the electric susceptibility): 98 s on 16 vCPUs (AMD EPYC)."]}}